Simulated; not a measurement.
{"formula": "YCrC2", "space_group": "P6_3/mmc", "property": "relaxed structure and formation energy", "method": {"name": "r²SCAN", "program": "dft", "known_error": "On magnetic metals in our tests, it missed measured formation enthalpies by 0.08 eV per atom and volumes by 2% on average. Its competing phases and elements may have used any of our builds. Put on one zero, their energies agreed within 0.13 meV per atom in nine of ten, but about one magnetic run in fifty ended in another state."}, "notes": ["A learned potential took the relaxation's first steps, and DFT finished it. No distortion of lower symmetry was looked for, except any that an order of spins or orbitals brings, so the crystal may be unstable against one.", "The hull is built from a list of measured and predicted phases of these elements, in the same method. Most of those were relaxed by a learned potential and then loosely by DFT, which in a few left the potential's cell as it was.", "In our tests the cohesive energies of 22 transition metals missed by 0.4 eV per atom on average, and a compound carries its elements' errors in proportion.", "The states at the Fermi level are averaged over about 0.1 eV.", "The formation energy is relative to hcp Y (ferromagnetic in r²SCAN, unlike the real metal; the moments lower that metal by about 40 meV per Y atom), antiferromagnetic bcc Cr and graphite.", "r²SCAN puts the magnetic metals Cr, Fe and Co too low in energy beside many of their compounds, so one that has been made can seem unstable, most of all where that element is among its competing phases. In our tests, the formation energies of CoSb, Co₂P, Zr₂Co, HfCo₂, FeGe, FeSi and Cr₃Si lay about 0.1 to 0.2 eV per atom above measured ones, but those of Pt's alloys with Cr or Fe (CrPt₃, FePt, FePt₃ and Fe₃Pt) lay about as far below.", "r²SCAN can give a metal moments that are too large, or that the real one lacks, and can choose the wrong order."], "caution": "Some of these results are doubtful; see the notes after them.", "values": {"formation_energy_eV_per_atom": -0.276, "energy_above_hull_meV_per_atom": 46, "cohesive_energy_eV_per_atom": 5.98, "band_gap_eV": 0.0, "states_at_fermi_level_per_eV_per_atom": 0.38, "unenhanced_sommerfeld_coefficient_mJ_per_K2_per_mol_of_atoms": 0.9, "density_g_per_cm3": 5.71, "volume_Å3_per_atom": 12.0, "magnetic_order": "antiferromagnetic", "kind_of_order_is_decided_in_this_method": true, "net_moment_μB_per_formula_unit": 0.0, "dimensions_of_bonding": 3, "is_polar": false, "nearest_neighbours_Å": {"C–C": 1.49, "Cr–C": 2.1, "Y–C": 2.57}, "neighbours": {"Y": "6 C at 2.57 Å, 6 Cr at 3.10 Å and 6 Y at 3.40 Å [YC₆ octahedron, angles 83 to 97°]", "Cr": "6 C at 2.10 Å and 6 Y at 3.10 Å", "C": "1 C at 1.49 Å, 3 Cr at 2.10 Å and 3 Y at 2.57 Å"}, "shortest_distances_of_other_pairs_Å": {"Cr–Cr": 3.4}, "lowest_mixture_of_other_formulas": [{"formula": "YCr4C4", "space_group": "I4/m", "share_of_atoms": 0.346, "formation_energy_eV_per_atom": -0.18, "structure_is_by_analogy": true}, {"formula": "Y2Cr2C3", "space_group": "C2/m", "share_of_atoms": 0.337, "formation_energy_eV_per_atom": -0.346, "structure_is_from": "the Materials Project"}, {"formula": "Y4C7", "space_group": "P2_1/c", "share_of_atoms": 0.317, "formation_energy_eV_per_atom": -0.451, "structure_is_from": "the Materials Project"}], "energy_above_that_mixture_meV_per_atom": 46}, "structure": {"cell": {"a": 3.401, "c": 9.581}, "sites": [["Y", "2a", 0, 0, 0], ["Cr", "2c", "1/3", "2/3", 0.25], ["C", "4f", "1/3", "2/3", 0.6725]], "relaxed_in": "r²SCAN", "before_relaxation": {"source": "a calculated one from the Open Quantum Materials Database", "space_group": "P6_3/mmc", "cell": {"a": 3.358, "c": 9.644}, "sites": [["Y", "2a", 0, 0, 0], ["Cr", "2c", "1/3", "2/3", 0.25], ["C", "4f", "1/3", "2/3", 0.6729]]}}, "notes_on_the_results": {"notes": ["Through its 6 C, Y shares edges with 6 Y and 6 Cr, and corners with 6 Cr. Through its 6 C, Cr shares edges with 6 Y and 6 Cr, and corners with 6 Y.", "Learned potentials relaxed some other structures of this formula and put them higher, and DFT didn't calculate them. The nearest is in space group Pnma, and is estimated to lie about 70 meV per atom higher.", "The relaxed crystal is itself among the listed phases, one built by analogy with a form of ScCrC₂.", "In its magnetic order, a distortion shifts atoms by up to 0.02 Å, which is averaged out in the structure that is given."]}, "run_times": {"relaxation_and_ground_state": ["The learned potential PET-OMat, first guess at the structure, which DFT may not use (8 atoms): 14 s on 4 vCPUs (AMD EPYC).", "r²SCAN single point, 8 runs (8 atoms): from 8 s (576 k-points, light settings) to 24 s (1,350 k-points, spin-polarised) on 4 vCPUs (AMD EPYC), summing to 1.7 min.", "r²SCAN single point, 13 runs (spin-polarised): from 9 s (16 atoms, 288 k-points, light settings) to 31 s (32 atoms, 144 k-points, light settings) on 16 vCPUs (AMD EPYC), summing to 3.7 min.", "r²SCAN relaxation, 4 runs (spin-polarised): from 13 s (8 atoms, 484 k-points, 7 steps) to 73 s (32 atoms, 108 k-points, 10 steps) on 16 vCPUs (AMD EPYC), summing to 1.9 min.", "r²SCAN single point with band energies (16 atoms, 480 k-points, bands at 219 k-points, spin-polarised): 24 s on 16 vCPUs (AMD EPYC).", "Together these used 1.7 vCPU-hours."]}}